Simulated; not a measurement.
{"formula": "Nb2CoIr5", "space_group": "Amm2", "property": "orbital make-up of the electronic states", "method": {"name": "r²SCAN, with Löwdin's projections of the states", "program": "our DFT code", "known_error": "In our tests on 61 crystals, our DFT code and VASP agreed within 0.05 eV on a centre and 1 point on a share nine times in ten, but another choice of orbitals often changes a share by 10 to 60% of itself, and typically moves a centre by 0.1 eV, or by 0.3 for an early metal's d and 0.7 for a metal's p."}, "notes": ["Our DFT code projects the states on free atoms' orbitals, made orthogonal by Löwdin's method, and our own script averages over energy, so counts and shares are approximate.", "A shell's centre is the mean energy of the middle 80% of its filled states, over all its element's atoms, and its marks are the means around their 10% and 90% points. Its count includes its share of the bonds, so a formally empty shell has one too.", "Energies are from the Fermi level, and states are counted down to −12 eV, or −17 for Nb 4d. A shell may have gaps between its marks, so its centre is a mean and needn't be a level. Weight in a distant band can pull a mark far out, and the centre too.", "Densities of states are of both spins, and are converged to about 5%, except beside narrow peaks and in dips. Those at the Fermi level are averaged over about 0.1 eV, so beside a steep edge they take in its tail.", "The rest of the states lies in shells that aren't named, such as most elements' outer s, or in no orbital, as between the atoms. Most metals' empty p shells aren't projected on, so their neighbours' counts and shares take in part of that weight.", "These states are calculated without spin–orbit coupling, which would split Ir 5d.", "The remaining notes are on the crystal's structure and ground state.", "r²SCAN puts the magnetic metals Cr, Fe and Co too low in energy beside many of their compounds, so one that has been made can seem unstable, most of all where that element is among its competing phases.", "r²SCAN can give a metal moments that are too large, or that the real one lacks, and can choose the wrong order."], "values": {"filled_shells": {"Nb 4d": {"electrons_per_atom": 4.2, "centre_eV": -3.31, "lower_mark_eV": -6.3, "upper_mark_eV": -0.8}, "Co 3d": {"electrons_per_atom": 7.7, "centre_eV": -2.3, "lower_mark_eV": -4.5, "upper_mark_eV": -0.8}, "Ir 5d": {"electrons_per_atom": 7.9, "centre_eV": -3.54, "lower_mark_eV": -6.1, "upper_mark_eV": -1.1}}, "states_at_the_fermi_level_per_eV_per_atom": 0.39, "mean_states_per_eV_per_atom_in_ranges_from_the_fermi_level": {"−1.5 to 0 eV": 0.97, "−0.3 to 0 eV": 0.43, "0 to 0.3 eV": 0.38, "0 to 1.5 eV": 0.58}, "shares_at_the_fermi_level_percent": {"Ir 5d": 57, "Nb 4d": 15, "Co 3d": 14, "the rest": 15}, "states_at_the_fermi_level_per_eV_per_atom_of_its_element": {"Nb 4d": 0.23, "Co 3d": 0.43, "Ir 5d": 0.36}}, "structure": {"cell": {"a": 4.417, "b": 5.518, "c": 9.52}, "sites": [["Nb", "2a", 0, 0, 0], ["Nb", "2b", 0.5, 0, 0.3342], ["Co", "2a", 0, 0, 0.5015], ["Ir", "2b", 0.5, 0, 0.8283], ["Ir", "4d", 0, 0.2448, 0.7484], ["Ir", "4e", 0.5, 0.242, 0.5805]], "relaxed_in": "r²SCAN", "starting_structure": "a calculated one from the Open Quantum Materials Database"}, "ground_state": {"method": "r²SCAN", "program": "our DFT code", "energy_above_hull_meV_per_atom": 8, "magnetic_order": "antiferromagnetic"}, "notes_on_the_results": {"notes": ["Within 1.5 eV of the Fermi level the density of states, per eV and atom and averaged over about 0.1 eV, is highest (1.39) at −1.20 eV. Within 1.5 eV of the Fermi level it is lowest (0.37) at +0.20 eV."]}, "run_times": {"this_property": ["Our DFT code, r²SCAN single point with density of states (16 atoms, 224 k-points, 1,260-point k-mesh for the density of states, spin-polarised): 4.0 min on 16 vCPUs (AMD EPYC)."]}}